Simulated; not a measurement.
{"formula": "LiBiBr4", "space_group": "C2/m", "property": "electric field gradients and quadrupole couplings", "method": {"name": "r²SCAN+rVV10", "program": "dft", "known_error": "In our tests on 74 crystals, 83 quadrupole couplings of various elements lay typically 10% from the measured ones, and within 25% four times in five, though small ones can be far off."}, "notes": ["The gradients are for atoms at rest. Vzz is the tensor's principal value of largest size. A coupling is the size of eQVzz/h, for the isotope's tabulated quadrupole moment Q (Stone, IAEA, INDC(NDS)-0833, 2021, and for Bi arXiv:2503.19488). A site's number counts its element's sites in the structure's order. The gradients are calculated with harder PAW data than usual, which can change the gradients at elements other than Bi by about a tenth.", "Spin–orbit coupling is left out, which can move the gradients at and beside Bi. In our tests it moved some heavy elements' by next to nothing, and Bi's in Bi₂Se₃ by over half.", "The remaining notes are on the crystal's structure and ground state.", "Without spin–orbit coupling, the gap in r²SCAN+rVV10 of a compound of Pb, Bi or Po can be far wider than the real one, as it is in PbTe and Bi₂Te₃.", "With spin–orbit coupling a gap in r²SCAN+rVV10 is usually too narrow, so it needn't be nearer the real one than the gap without."], "structure": {"cell": {"a": 14.444, "b": 4.063, "c": 6.964, "beta": 118.73}, "sites": [["Li", "2a", 0, 0, 0], ["Bi", "2d", 0, 0.5, 0.5], ["Br", "4i", 0.1321, 0, 0.8047], ["Br", "4i", 0.3809, 0, 0.7241]], "relaxed_in": "r²SCAN+rVV10", "starting_structure": "a calculated one from the Alexandria database"}, "values": {"sites": {"Li": {"Vzz_1e21_V_per_m2": 0.067, "asymmetry": 0.35, "isotope": "7Li", "quadrupole_coupling_size_MHz": 0.065, "highest_NQR_line_MHz": 0.033}, "Bi": {"Vzz_1e21_V_per_m2": -27.3, "asymmetry": 0.15, "Vzz_axis": "towards a neighbouring Br", "isotope": "209Bi", "quadrupole_coupling_size_MHz": 279, "highest_NQR_line_MHz": 46.4}, "Br1": {"Vzz_1e21_V_per_m2": -20.9, "asymmetry": 0.14, "isotope": "79Br", "quadrupole_coupling_size_MHz": 156, "highest_NQR_line_MHz": 78.2}, "Br2": {"Vzz_1e21_V_per_m2": 20.8, "asymmetry": 0.24, "isotope": "79Br", "quadrupole_coupling_size_MHz": 155, "highest_NQR_line_MHz": 78.4}}}, "ground_state": {"method": "r²SCAN+rVV10", "program": "dft", "energy_above_hull_meV_per_atom": 17, "magnetic_order": "none"}, "notes_on_the_results": {"notes": ["By Löwdin's projections, Bi's p orbital along the axis of Vzz holds 0.72 electrons, and the two across it 0.65 each on average. These counts move charge from anions to cations, so they compare only between sites with like neighbours, and to about 0.03 electron. In our tests an imbalance of under 0.2 electron followed the gradient poorly."]}, "run_times": {"this_property": ["r²SCAN+rVV10 single point with electric field gradients (6 atoms, 243 k-points, 800 eV cutoff): 73 s on 4 vCPUs (Intel Xeon).", "r²SCAN+rVV10 single point (6 atoms, 243 k-points): 14 s on 4 vCPUs (Intel Xeon).", "Together these used 5.8 vCPU-minutes."]}}